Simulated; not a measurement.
{"formula": "PbWO4", "space_group": "I4_1/a", "property": "an insulator's quasiparticle gap, as photoemission measures it", "method": {"name": "G₀W₀, starting from the crystal as relaxed in r²SCAN", "program": "dft", "settings": {"start": "HSE06"}, "as_run": ["G₀W₀ from HSE06, by the DFT code, on the structure that r²SCAN relaxed in the DFT code, with the screening's full dependence on frequency and without spin–orbit coupling or phonons."], "by_quantity": ["band gap, least direct gap: G₀W₀ from HSE06"], "in_general": "One step of many-body perturbation theory corrects a starting functional's band edges for screened exchange and correlation. Excitons, phonons and spin–orbit coupling, which usually lower absorption edges, are left out. Started from r²SCAN it averaged 0.1 eV above 24 simple solids' measured gaps, and started from HSE06 0.3, scattering by 0.2. From r²SCAN, shallow filled d levels left gaps too narrow, by 1.4 eV in CuCl and 0.5 in ZnO, probably partly because our basis is incomplete. The DFT code calculates the quasiparticle levels. Our own scripts extrapolate them in plane waves and k-points, interpolate the corrections onto the crystal's denser bands, and for heavy atoms may estimate spin–orbit coupling from its effect in r²SCAN."}, "notes": ["G₀W₀ from HSE06, by the DFT code, on the structure that r²SCAN relaxed in the DFT code, with the screening's full dependence on frequency and without spin–orbit coupling or phonons."], "caution": "Some of these results are doubtful; see the notes after them.", "structure": {"origin_choice": 2, "cell": {"a": 5.482, "c": 12.029}, "sites": [["Pb", "4a", 0, 0.25, 0.125], ["W", "4b", 0, 0.25, 0.625], ["O", "16f", 0.1412, 0.0182, 0.7073]], "relaxed_in": "r²SCAN", "starting_structure": "a measured one from the Crystallography Open Database"}, "values": {"band_gap_by_G₀W₀_from_HSE06_in_eV": 5.35, "least_direct_gap_by_G₀W₀_from_HSE06_in_eV": 5.44, "excess_of_the_least_direct_gap_over_the_band_gap_by_G₀W₀_from_HSE06_in_eV": 0.09}, "notes_on_the_results": {"notes": ["Band gap by G₀W₀: 5.35 eV, indirect, from a point near k = (0.33, 0.39, 0) to the zone-boundary point k = (0.5, 0, 0.5). The least direct gap is 5.44 eV, at a point near k = (0.46, 0, 0). In r²SCAN the conduction-band bottom is at a point near k = (0.48, 0.02, 0), where G₀W₀'s band is too near its own bottom to tell which is lower. Here k is in the reciprocal axes of the conventional cell.", "In HSE06, G₀W₀'s two edge states lie 4.45 eV apart. With bare exact exchange in place of HSE06's exchange and correlation they would lie 11.6 eV apart, so screening takes back 6.3 eV. The quasiparticles' weights Z are 0.80 at the top and 0.83 at the bottom.", "Convergence: 32 k-points, with the screening and the empty bands cut off at 100 eV, give an unconverged 5.15 eV. Extrapolating the mesh, from 16 and 32 points, changes that by −0.02 eV. Extrapolating the basis, by runs with harder PAW files and cutoffs of up to 260 eV on a coarser mesh, from r²SCAN, and by a remainder that is fitted to higher cutoffs in small cells, changes it by +0.22 eV. An edge lies between the mesh's points, where the correction is interpolated. The numerical error is about ±0.09 eV, mostly from the basis.", "Spin–orbit coupling narrows r²SCAN's gap by 0.25 eV."], "on_the_method": {"caveats": ["An edge lies between the mesh's points, where the correction is interpolated. The numerical error is about ±0.09 eV, mostly from the basis."], "uncertainty_of_the_calculation": {"band gap": "0.09 eV"}}}, "run_times": {"this_calculation": ["G₀W₀@HSE06 quasiparticle energies with their ground state (12 atoms, 16 k-points, 462 bands, 100 eV screening cutoff): 13 min on 4 vCPUs (Intel Xeon).", "G₀W₀@HSE06 quasiparticle energies with their ground state (12 atoms, 32 k-points, 462 bands, 100 eV screening cutoff): 3.2 min on 16 vCPUs (Intel Xeon).", "G₀W₀@r²SCAN quasiparticle energies with their ground state, 3 runs (12 atoms, 4 k-points): from 30 s (462 bands, 100 eV screening cutoff) to 2.8 min (944 bands, 165 eV screening cutoff) on 4 vCPUs (Intel Xeon), summing to 4.5 min.", "G₀W₀@r²SCAN quasiparticle energies with their ground state (12 atoms, 4 k-points, 1,794 bands, 260 eV screening cutoff): 3.8 min on 16 vCPUs (AMD EPYC).", "r²SCAN single point with band energies, 2 runs (12 atoms, 75 k-points): 4 s (bands at 3 k-points) and 9 s (bands at 5 k-points) on 4 vCPUs (Intel Xeon).", "r²SCAN+SOC single point with band energies (12 atoms, 75 k-points, with a search for the band edges over many further k-points): 3.7 min on 16 vCPUs (Intel Xeon).", "Together these used 4.0 vCPU-hours."]}}